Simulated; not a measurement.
{"formula": "ThNi5", "space_group": "P6/mmm", "property": "optical response and colour of a metal", "method": {"name": "r²SCAN", "program": "dft", "known_error": "In our tests on 21 metals, its reflectance near 633 nm missed the measured one by 4 percentage points in the median, but by 19 to 28 in copper, TiN and AuAl₂, and in an earlier test by 38 in VN."}, "notes": ["The spectrum is that of independent particles, without local fields or spin–orbit coupling. The free electrons' damping isn't calculated, but taken as 0.1 eV. The transitions between bands are smeared by 0.1 eV, and their lifetimes, which would smooth peaks and dips, are left out.", "A reflectance is a flat surface's at normal incidence, and the colour is that of its mirror reflection in daylight. They and ε are means over polarisations. The film is free-standing and has that mean ε, and the sunlight is AM1.5G. The sphere is far smaller than the wavelength, and a value for a range is a mean over photon energy.", "These are the figures of the magnetic order that is given, and can change much with that order. The plasma energy and colour can be far off if the moments are false.", "The lowest plasmon is taken as the first energy at which ε₁ rises through zero with an ε₂ under 2, or under 5 if that zero is sharp. The strongest peak of energy loss can lie far higher. Over 8 eV ε₁ often grazes zero, so the plasmon can be many eV wide, and another zero could have counted. Its energy hasn't been tested against measurement."], "caution": "The crystal's structure or ground state is in some doubt; see the notes after the results.", "values": {"unscreened_plasma_energy_of_free_electrons_eV": 3.77, "least_unscreened_plasma_energy_over_polarisations_eV": 3.49, "polarisation_of_plasmon_and_onset": "along c", "lowest_plasmon_eV": 9.44, "interband_onset_eV": null, "reflectance_percent": {"450 nm": 57, "550 nm": 64, "633 nm": 65, "650 nm": 66}, "permittivity_at_633_nm": {"ε1": -7.9, "ε2": 29}, "interband_ε2": {"0.5 eV": 56, "0.75 eV": 52, "1 eV": 54, "1.25 eV": 45, "1.5 eV": 38, "2 eV": 28, "3 eV": 13, "5 eV": 9.6}, "plasmonic_quality_−ε1/ε2_at_633_nm": 0.27, "colour_CIELAB": {"L*": 84, "a*": -1, "b*": 7, "C*": 7}, "sunlight_absorbed_by_an_opaque_piece_percent": 36, "daylight_through_a_10_nm_film_percent": 18, "width_of_hyperbolic_range_eV": 0.0, "absorption_of_a_small_sphere_in_water_um2_per_um3": {"400 to 700 nm": 15, "700 to 1350 nm": 3.1}, "mean_interband_ε2_from_800_to_2500_nm": 48}, "structure": {"cell": {"a": 4.905, "c": 3.951}, "sites": [["Th", "1a", 0, 0, 0], ["Ni", "2c", "1/3", "2/3", 0], ["Ni", "3g", 0.5, 0, 0.5]], "relaxed_in": "r²SCAN", "starting_structure": "a measured one from the Crystallography Open Database"}, "ground_state": {"method": "r²SCAN", "program": "dft", "energy_above_hull_meV_per_atom": 0, "magnetic_order": "ferromagnetic"}, "notes_on_the_results": {"notes": ["The free electrons' plasma energy is 3.77 eV (3.5 across c and 4.3 along c). The plasmon is given for light polarised along c, where the crystal conducts best. That polarisation's ε₁ first rises through zero at 0.65 eV, but with an ε₂ of 68 that is too damped to count as a plasmon. The lowest zero that is sharp, or has little loss, is the plasmon at 9.44 eV.", "For light polarised along c, the ε₂ of the transitions between bands is already over 1 at 0.3 eV, the lowest energy that is looked at, so no onset is given. A clear window, in which it stays under 1 just above the plasmon, is looked for only where the plasmon lies under 5 eV.", "The absorption of a small sphere of it in water has no strong, clear peak between 0.5 and 5 eV, but rises to 55 μm² per μm³ by 5 eV. The sphere's plasmon needs ε₁ near −3.5 and a small ε₂.", "From 0.87 eV to 1.68 eV, ε₁ is negative for one polarisation and positive for another, and that is the widest of several such stretches. But to count as hyperbolic it has to be larger in size than ε₂ in both, and no such range is 0.05 eV wide. Within that stretch it comes nearest at 1.07 eV, where ε is 17 + 47i across c and −26 + 67i along c.", "The remaining notes are on the crystal's structure and ground state.", "DFT often gives a metal weak moments that the real one lacks, so this one's may not be real."]}, "run_times": {"this_property": ["r²SCAN single point with independent-particle optics (6 atoms, 1,300 k-points, 64 empty bands, spin-polarised): 31 min on 4 vCPUs (AMD EPYC)."]}}